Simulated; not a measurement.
{"property": "energy of a planar fault", "host": "GaAs", "host_structure": "zinc-blende", "fault": "coherent twin boundary on (1 1 1)", "series": ["The coherent twin boundary on (1 1 1) in zinc-blende crystals", "Planar faults in zinc-blende GaAs"], "definition": "The energy is the excess over the perfect crystal, for each unit of the fault's area. The twin is a rotated one, which keeps the crystal's polarity.", "method": "r²SCAN, with plane waves and PAW, in a periodic cell of 44 atoms with no vacuum, and two boundaries in its 72 Å. The stacking defines the structure, so none was searched for. The atoms and the cell relaxed along the normal, keeping the threefold symmetry. The plane waves faded out smoothly about a cutoff of 390 eV, with Gaussian smearing of 0.01 eV, and energies are taken to zero width. It was relaxed on 7×7×1 k-points, and its energy is on 12×12×1. The DFT code's search for lower electronic states ran on each final structure, and included magnetic ones. HSE06, PBEsol and LDA repeated it as single points on r²SCAN's structures, at 300, 300 and 300 eV. The structures were scaled by 0.999 for PBEsol and 0.989 for LDA, which brings the pure host to that functional's own volume. HSE06 took the coarser mesh, and its energies add r²SCAN's change from that to the finer one. TASK gave band edges alone. There is no spin–orbit coupling, and no vibration or temperature. Neighbours are listed out to 2.99 Å, or to 1.22 times the nearest one's distance if that is more.", "known_errors": "Against measured intrinsic, I2 and single Shockley faults in 20 semiconductors, the median error was 10% (6 mJ/m²) in r²SCAN, 11% in HSE06, 18% in PBEsol and 29% in LDA. r²SCAN missed by a factor of 1.7 to 4.6 in ZnO, where it was low, and in GaN, InN, BeO, ZnS and ZnSe, where it was high. Other stackings' energies weren't checked. Cells half as long again moved 14 faults' energies by 1.2 mJ/m² (0.5%) on average, and at most by 9 (2.5%).", "fault_energy_mJ_per_m2": {"r2SCAN": 25.1, "HSE06": 21.4, "PBEsol": 22.6, "LDA": 23.7}, "agreement": "The methods agree on the sign. They span 3.7, or 16% of their mean size.", "beyond_DFT": {"about": "The random-phase approximation on r²SCAN's orbitals, in the DFT code, for unrelaxed and evenly spaced layers in a cell of 20 atoms, on 9×9×1 k-points, at 570 eV with screening to 300. The estimate adds its difference from r²SCAN there to r²SCAN's relaxed energy. On 19 measured faults such estimates had a median error of 16% (4 mJ/m²), against about 10% for r²SCAN.", "in_that_cell_mJ_per_m2": {"r2SCAN": 26.5, "RPA": 22.3}, "RPA_estimate_mJ_per_m2": 20.9}, "band_edges": {"about": "These are one-electron levels of the repeated cell, with no exciton. Each shift is from the perfect crystal's edge, aligned by the atoms' potentials midway between faults, and a narrowing over the gap means that the bands overlap. r²SCAN looked for the edges at the crystal's valleys and along lines of the plane's zone, and the other functionals took its best k-points, which are in the cell's first two reciprocal vectors. A share is a level's within 4 Å of a fault's middle, where 18% of the atoms lie. A level that the fault binds weakly or repels depends on the faults' spacing, and on the field that their steps of potential leave between them. A shift away from the gap comes from the repetition, and a lone fault has none. Against 12 measured falls of an exciton's energy at stacking faults, HSE06's narrowing had a median error of 23% (0.03 eV). It was within 15% for six of seven faults in 4H-SiC and 78% too large for the (4,1) fault, and 31 to 52% too small in GaN, ZnO and GaAs. Other boundaries' levels weren't checked. Cells half as long again moved five narrowings by 0.02 eV (14%) on average, and more than doubled 3C-SiC's, which is polar.", "HSE06": {"perfect_gap_eV": 1.354, "narrowing_eV": 0.001, "last_filled_level": {"shift_eV": 0.009, "share_near_a_fault": 0.27, "k_in_the_plane": [0.0, 0.0]}, "first_empty_level": {"shift_eV": 0.008, "share_near_a_fault": 0.16, "k_in_the_plane": [0.0, 0.0]}}, "r2SCAN": {"perfect_gap_eV": 0.958, "narrowing_eV": 0.003, "last_filled_level": {"shift_eV": 0.012, "share_near_a_fault": 0.26, "k_in_the_plane": [0.0, 0.0]}, "first_empty_level": {"shift_eV": 0.008, "share_near_a_fault": 0.16, "k_in_the_plane": [0.0, 0.0]}}, "TASK": {"perfect_gap_eV": 1.666, "narrowing_eV": 0.002, "last_filled_level": {"shift_eV": 0.01, "share_near_a_fault": 0.25, "k_in_the_plane": [0.0, 0.0]}, "first_empty_level": {"shift_eV": 0.008, "share_near_a_fault": 0.15, "k_in_the_plane": [0.0, 0.0]}}, "agreement_on_the_narrowing": "Every method is within 0.01 of zero."}, "rise_in_an_electron's_potential_energy_across_the_fault_towards_the_cation_face_eV": {"r2SCAN": -0.001, "HSE06": 0.001, "PBEsol": -0.002, "LDA": -0.004}, "at_the_fault_r2SCAN": {"energy_for_each_cell_of_the_plane_meV": 21.8, "area_of_that_cell_ang2": 13.91, "on_the_coarser_mesh_mJ_per_m2": 24.9, "expansion_along_the_normal_ang": 0.015, "before_relaxing_mJ_per_m2": 26.0, "layers_by_cubic_or_hexagonal_stacking": "ccccchcccccccccchccccc", "nearest_inequivalent_atoms": [{"element": "As", "height_ang": -5.33, "stacking": "cubic", "neighbours_ang": "4 Ga at 2.454", "bader_charge_e": -0.77}, {"element": "Ga", "height_ang": -4.51, "stacking": "cubic", "neighbours_ang": "4 As at 2.454", "bader_charge_e": 0.77}, {"element": "As", "height_ang": -2.06, "stacking": "cubic", "neighbours_ang": "4 Ga at 2.455", "bader_charge_e": -0.77}, {"element": "Ga", "height_ang": -1.23, "stacking": "hexagonal", "neighbours_ang": "3 As at 2.456, 1 As at 2.467", "bader_charge_e": 0.77}, {"element": "As", "height_ang": 1.23, "stacking": "hexagonal", "neighbours_ang": "3 Ga at 2.455, 1 Ga at 2.467", "bader_charge_e": -0.77}, {"element": "Ga", "height_ang": 2.05, "stacking": "cubic", "neighbours_ang": "4 As at 2.454", "bader_charge_e": 0.77}, {"element": "As", "height_ang": 4.51, "stacking": "cubic", "neighbours_ang": "4 Ga at 2.454", "bader_charge_e": -0.77}, {"element": "Ga", "height_ang": 5.32, "stacking": "cubic", "neighbours_ang": "4 As at 2.454", "bader_charge_e": 0.77}]}, "perfect_crystal_r2SCAN": {"space_group": "F-43m (216)", "unstrained_cell_to_which_the_indices_refer": {"a_ang": 5.668, "b_ang": 5.668, "c_ang": 5.668, "alpha": 90.0, "beta": 90.0, "gamma": 90.0}, "bulk_modulus_at_fixed_shape_and_sites_GPa": 72, "unstrained_gap_eV": 0.96, "atoms": [{"element": "As", "neighbours_ang": "4 Ga at 2.454", "bader_charge_e": -0.77}, {"element": "Ga", "neighbours_ang": "4 As at 2.454", "bader_charge_e": 0.77}]}, "structure_r2SCAN": {"space_group": "P6_3mc (186)", "cell_ang": [[4.008, 0.0, 0.0], [2.004, 3.471, 0.0], [0.0, 0.0, 72.023]], "atoms_ang": ["Ga 0.000 0.000 -0.015", "As 0.000 0.000 2.439", "Ga 4.008 2.314 3.257", "As 4.008 2.314 5.712", "Ga 2.004 1.157 6.529", "As 2.004 1.157 8.984", "Ga 0.000 0.000 9.801", "As 0.000 0.000 12.256", "Ga 4.008 2.314 13.074", "As 4.008 2.314 15.527", "Ga 2.004 1.157 16.350", "As 2.004 1.157 18.818", "Ga 4.008 2.314 19.638", "As 4.008 2.314 22.090", "Ga 0.000 0.000 22.908", "As 0.000 0.000 25.362", "Ga 2.004 1.157 26.180", "As 2.004 1.157 28.634", "Ga 4.008 2.314 29.452", "As 4.008 2.314 31.906", "Ga 0.000 0.000 32.724", "As 0.000 0.000 35.179", "Ga 2.004 1.157 35.996", "As 2.004 1.157 38.451", "Ga 4.008 2.314 39.269", "As 4.008 2.314 41.723", "Ga 0.000 0.000 42.541", "As 0.000 0.000 44.995", "Ga 2.004 1.157 45.813", "As 2.004 1.157 48.267", "Ga 4.008 2.314 49.085", "As 4.008 2.314 51.538", "Ga 0.000 0.000 52.362", "As 0.000 0.000 54.829", "Ga 4.008 2.314 55.649", "As 4.008 2.314 58.102", "Ga 2.004 1.157 58.919", "As 2.004 1.157 61.374", "Ga 0.000 0.000 62.191", "As 0.000 0.000 64.646", "Ga 4.008 2.314 65.464", "As 4.008 2.314 67.918", "Ga 2.004 1.157 68.736", "As 2.004 1.157 71.190"]}, "run_times": ["r²SCAN relaxation of the perfect crystal, in the DFT code (2 atoms): 9 s on 8 vCPUs (AMD EPYC).", "r²SCAN relaxation of a fault, with single points of it and of the perfect crystal, in the DFT code (44 atoms): 291 s on 16 vCPUs (AMD EPYC).", "HSE06 single points on r²SCAN's structures, in the DFT code (44 atoms): 32 s on one H200.", "PBEsol search for the perfect crystal's volume, in the DFT code (2 atoms): 3 s on 8 vCPUs (AMD EPYC).", "PBEsol single points on r²SCAN's structures, in the DFT code (44 atoms): 157 s on 16 vCPUs (AMD EPYC).", "LDA search for the perfect crystal's volume, in the DFT code (2 atoms): 4 s on 8 vCPUs (AMD EPYC).", "LDA single points on r²SCAN's structures, in the DFT code (44 atoms): 159 s on 16 vCPUs (AMD EPYC).", "TASK single points on r²SCAN's structures, in the DFT code (44 atoms): 199 s on 32 vCPUs (AMD EPYC).", "r²SCAN single points with the RPA's energy, on short unrelaxed cells, in the DFT code (20 atoms): 63 s on one H200."]}